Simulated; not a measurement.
{"material": "amorphous SiO₂/largely crystalline HfO₂ with an oxide layer of 75% Na and 25% Mo", "family": "dipole layers between amorphous silica and largely crystalline hafnia", "design": {"dopant": "Na", "codopant": "Mo", "share": 25}, "added_cations_1e14_per_cm2": {"Mo": 1.81, "Na": 5.44}, "method": "Learned potentials made this structure. NEP89 quenched the two films, and PET-MAD relaxed them, and then, with every mass set to 25 u, melted the middle of the stack at 5000 K, held it at 3200 K for 4.5 ps, cooled it to 1400 K in 9 ps and then to 100 K, and relaxed it. r²SCAN at 500 eV (PAW, Γ point, dipole correction) then relaxed it for up to 12 steps, towards 0.12 eV/Å. Atoms tagged 0 stayed where the potentials put them, and those tagged 2 moved as one body. The undoped stacks' and crystalline oxides' values were calculated beforehand in the DFT code, with the same PAW files. A threshold shift is the vacuum step of a blank, which is the same stack with a layer of HfO₂, less this stack's.", "check_against_measurements": "This method missed its check: for six elements, differences between mean shifts were 0.32 V off, where 0.25 was allowed and predicting no change gives 0.44. That supports a large change's direction, and not its size. The other quantities are unchecked. No measured shift was compared for Mo. No measured shift was compared for Na.", "limits": "There is no silicon channel, gate metal or fixed charge, and the layer was put at the interface by hand. The potentials have no explicit long-range electrostatics. PET-MAD's energies favour large dipoles more than r²SCAN's do, so it probably exaggerates differences between layers. The slab's free faces can set its gap. The melt's height is fixed by an assumed volume for each oxide, which the added thickness mostly repeats.", "note": "This is one small glass. Its step scatters from glass to glass by 0.6 to 1.2 V, depending on the layer, so only the mean of many is a prediction. A state's shares are as the DFT code divides it among the atoms, and another division would give other shares.", "zero_of_the_shifts": "The blank only adds HfO₂ to HfO₂, which should shift nothing, yet its vacuum step lies 0.26 ± 0.05 V from that of the stack with no layer, for an unknown cause. So the zero of these shifts is unsure by about that much, and those from the blank were mostly more negative than the measured ones.", "threshold_shift_of_all_cells_V": {"mean": -1.388, "standard_error": 0.07, "cells": 127, "mean_from_the_stack_with_no_layer": -1.122}, "r2SCAN": {"vacuum_step_hafnia_less_silica_eV": -0.504, "slab_gap_eV": 1.903, "highest_filled_state_shares": {"O": 0.95, "Si": 0.0, "Hf": 0.04, "Na": 0.0, "Mo": 0.0}, "lowest_empty_state_shares": {"O": 0.34, "Si": 0.0, "Hf": 0.05, "Na": 0.0, "Mo": 0.61}, "threshold_shift_V": -0.263, "largest_force_left_eV_per_angstrom": 0.097, "dopants": {"Mo": {"effective_coordination_number": 4.77, "oxygen_bond_angstrom": 1.855, "share_of_its_oxygens_on_Si": 0.1, "share_of_its_oxygens_on_Hf": 0.7}, "Na": {"effective_coordination_number": 3.94, "oxygen_bond_angstrom": 2.341, "share_of_its_oxygens_on_Si": 0.6, "share_of_its_oxygens_on_Hf": 0.52}}, "Si_O_Si_bridges": 44, "oxygens_on_one_Si": 9, "O_O_bonds": 0}, "structure_from_the_learned_potentials": {"cell_angstrom": [10.5, 10.5, 29.0], "elements": "O Si Si O O Si Si O O Si O O O O O O Si Si O O O O O Si O O O O O Si O O Si Si Si O O O O O Si O Si O O Si O Si O O O O O O Si Si Si O Si O Si O O O O O Si Si Si O O O O O Hf O O O O O Hf O Hf O Hf O O O O Hf O O O O O Hf O Hf Hf O Hf O O Hf Hf O O O O Hf O O Hf O O Hf Hf O Hf Hf O Hf Hf O O O Hf O O O O Hf O Hf O O Hf Hf O O O O O O Na O Na O Na Mo O Na Mo O O Na O O O O Na", "tags": "10001001011011011111001100001111101001110010110010011001110010110010011122221221212122121122222112222121121211221221121211111121211221122211111111111111111111111", "positions_angstrom": [[0.515, 3.352, 10.724], [0.858, 0.258, 6.711], [0.683, 7.931, 6.363], [0.767, 7.976, 7.993], [7.183, 2.868, 13.021], [5.648, 7.048, 6.618], [1.409, 3.101, 6.776], [4.949, 9.215, 15.647], [6.904, 7.275, 5.565], [3.211, 2.079, 11.838], [2.815, 10.073, 17.348], [8.52, 2.298, 8.238], [4.605, 2.753, 12.509], [6.035, 0.607, 12.802], [2.857, 6.079, 8.083], [2.45, 10.015, 15.048], [1.306, 9.869, 16.402], [6.04, 2.071, 12.139], [9.439, 7.084, 11.507], [1.968, 8.179, 9.959], [10.346, 3.455, 6.518], [1.143, 9.414, 5.829], [1.95, 2.717, 12.784], [9.438, 0.35, 11.026], [4.306, 6.373, 5.962], [8.108, 4.556, 7.017], [7.948, 8.412, 7.65], [8.141, 2.042, 5.765], [8.261, 10.026, 11.778], [7.615, 2.532, 9.614], [8.227, 4.733, 11.523], [2.099, 5.371, 10.23], [5.727, 7.916, 10.624], [8.178, 8.204, 6.029], [6.927, 9.753, 12.684], [1.36, 10.481, 8.234], [1.685, 6.778, 5.835], [3.21, 0.542, 11.723], [6.246, 9.147, 9.635], [3.181, 6.108, 17.48], [8.206, 0.493, 6.319], [6.148, 6.028, 7.766], [8.331, 4.029, 12.944], [6.993, 0.261, 7.414], [9.817, 3.357, 13.129], [3.792, 10.285, 15.943], [1.627, 2.932, 8.363], [8.802, 3.104, 6.842], [10.23, 9.814, 10.046], [5.395, 8.51, 7.347], [6.852, 3.969, 9.268], [8.765, 1.731, 10.495], [4.277, 7.219, 10.218], [9.749, 0.4, 6.833], [2.838, 5.842, 6.489], [1.847, 3.722, 9.836], [8.37, 6.241, 10.79], [6.791, 6.741, 10.746], [6.639, 9.308, 8.082], [1.596, 1.596, 6.143], [0.436, 2.618, 12.181], [2.412, 4.269, 6.203], [5.813, 8.693, 12.078], [6.35, 1.98, 10.544], [9.667, 7.594, 5.84], [8.064, 9.692, 5.324], [2.791, 6.764, 9.588], [0.899, 9.18, 9.084], [7.376, 5.182, 8.334], [8.55, 5.916, 9.177], [10.482, 1.024, 12.12], [3.112, 2.955, 10.451], [4.587, 6.459, 21.865], [4.257, 8.208, 23.675], [3.108, 9.959, 23.25], [7.066, 4.709, 23.629], [0.045, 4.921, 16.61], [9.51, 8.212, 23.673], [7.108, 9.962, 21.67], [0.446, 2.754, 18.08], [0.444, 1.209, 22.143], [0.605, 4.526, 19.83], [5.701, 4.708, 22.151], [6.03, 8.219, 20.039], [3.111, 2.959, 23.247], [1.813, 4.714, 23.626], [3.403, 3.02, 18.014], [7.114, 6.453, 21.668], [8.431, 1.098, 19.231], [7.207, 9.834, 19.533], [4.584, 2.959, 21.856], [4.583, 9.962, 21.865], [9.835, 6.463, 21.86], [1.812, 1.209, 23.616], [9.509, 4.714, 23.676], [1.968, 9.986, 19.576], [3.153, 8.308, 19.5], [8.364, 6.459, 23.253], [5.699, 1.211, 22.154], [9.507, 1.205, 23.671], [8.362, 2.96, 23.258], [5.966, 2.993, 18.042], [1.859, 2.963, 21.663], [1.976, 2.842, 19.499], [4.666, 4.733, 18.305], [7.114, 2.96, 21.671], [3.264, 1.081, 19.621], [9.835, 2.963, 21.867], [0.478, 9.99, 18.078], [9.503, 1.191, 17.482], [9.829, 9.959, 21.855], [7.068, 8.209, 23.621], [1.572, 6.332, 16.278], [1.859, 9.956, 21.662], [1.863, 6.459, 21.663], [7.353, 2.918, 19.533], [7.266, 6.441, 19.545], [4.253, 1.214, 23.675], [6.986, 9.654, 16.135], [3.111, 6.458, 23.251], [0.731, 6.515, 18.311], [4.712, 1.406, 18.27], [2.253, 6.584, 19.594], [0.856, 8.266, 16.312], [5.979, 4.621, 20.022], [8.635, 3.251, 17.726], [0.45, 4.713, 22.148], [8.812, 6.295, 18.046], [1.816, 8.211, 23.62], [8.542, 4.626, 19.757], [7.018, 7.419, 15.83], [8.362, 9.958, 23.252], [7.065, 1.213, 23.63], [9.903, 8.104, 18.41], [5.912, 6.302, 18.145], [4.255, 4.705, 23.67], [0.448, 8.213, 22.145], [5.697, 8.21, 22.151], [0.662, 8.29, 20.052], [5.989, 1.242, 20.005], [3.251, 4.829, 19.784], [0.811, 1.204, 20.101], [8.503, 8.195, 19.813], [0.234, 0.508, 15.931], [4.678, 8.119, 17.92], [5.478, 6.313, 13.713], [0.693, 6.508, 12.626], [7.968, 0.974, 16.138], [9.352, 0.576, 14.196], [6.54, 5.942, 14.994], [4.515, 1.207, 16.177], [3.54, 4.634, 13.693], [9.916, 4.552, 18.291], [8.42, 9.365, 17.571], [7.481, 9.484, 14.161], [6.443, 2.611, 15.724], [1.974, 6.008, 14.464], [5.93, 10.158, 17.932], [8.009, 4.998, 14.233], [5.597, 4.792, 15.954], [3.662, 9.416, 13.031]]}, "structure_after_r2SCAN": {"cell_angstrom": [10.5, 10.5, 29.0], "elements": "O Si Si O O Si Si O O Si O O O O O O Si Si O O O O O Si O O O O O Si O O Si Si Si O O O O O Si O Si O O Si O Si O O O O O O Si Si Si O Si O Si O O O O O Si Si Si O O O O O Hf O O O O O Hf O Hf O Hf O O O O Hf O O O O O Hf O Hf Hf O Hf O O Hf Hf O O O O Hf O O Hf O O Hf Hf O Hf Hf O Hf Hf O O O Hf O O O O Hf O Hf O O Hf Hf O O O O O O Na O Na O Na Mo O Na Mo O O Na O O O O Na", "tags": "10001001011011011111001100001111101001110010110010011001110010110010011122221221212122121122222112222121121211221221121211111121211221122211111111111111111111111", "positions_angstrom": [[0.563, 3.259, 10.726], [0.858, 0.258, 6.711], [0.683, 7.931, 6.363], [0.767, 7.976, 7.993], [7.229, 2.756, 12.902], [5.648, 7.048, 6.618], [1.409, 3.101, 6.776], [4.968, 8.619, 15.424], [6.904, 7.275, 5.565], [3.266, 1.989, 11.701], [2.849, 9.513, 17.07], [8.52, 2.298, 8.238], [4.637, 2.596, 12.454], [6.096, 0.504, 12.799], [2.857, 6.079, 8.083], [2.476, 9.495, 14.769], [1.343, 9.312, 16.152], [6.073, 1.94, 12.075], [9.472, 7.023, 11.511], [1.974, 8.184, 9.962], [10.346, 3.455, 6.518], [1.143, 9.414, 5.829], [2.004, 2.464, 12.715], [9.386, 0.289, 10.969], [4.306, 6.373, 5.962], [8.108, 4.556, 7.017], [7.948, 8.412, 7.65], [8.141, 2.042, 5.765], [8.211, 9.931, 11.677], [7.608, 2.521, 9.601], [8.293, 4.66, 11.48], [2.02, 5.374, 10.207], [5.713, 7.836, 10.575], [8.178, 8.204, 6.029], [6.884, 9.602, 12.594], [1.36, 10.481, 8.234], [1.685, 6.778, 5.835], [3.301, 0.479, 11.377], [6.252, 9.086, 9.622], [3.173, 5.514, 17.219], [8.206, 0.493, 6.319], [6.148, 6.028, 7.766], [8.405, 3.883, 12.868], [6.993, 0.261, 7.414], [9.883, 3.227, 13.063], [3.827, 9.711, 15.667], [1.627, 2.932, 8.363], [8.802, 3.104, 6.842], [10.172, 9.766, 9.975], [5.395, 8.51, 7.347], [6.852, 3.969, 9.268], [8.758, 1.705, 10.487], [4.263, 7.148, 10.182], [9.749, 0.4, 6.833], [2.838, 5.842, 6.489], [1.855, 3.71, 9.83], [8.386, 6.19, 10.786], [6.802, 6.684, 10.741], [6.639, 9.308, 8.082], [1.596, 1.596, 6.143], [0.485, 2.45, 12.147], [2.412, 4.269, 6.203], [5.7, 8.627, 12.003], [6.34, 1.893, 10.469], [9.667, 7.594, 5.84], [8.064, 9.692, 5.324], [2.763, 6.747, 9.581], [0.899, 9.18, 9.084], [7.376, 5.182, 8.334], [8.56, 5.906, 9.168], [10.476, 0.876, 12.06], [3.173, 3.033, 10.431], [4.589, 5.871, 21.609], [4.259, 7.62, 23.42], [3.11, 9.371, 22.994], [7.068, 4.121, 23.374], [0.031, 4.375, 16.367], [9.512, 7.624, 23.417], [7.11, 9.374, 21.414], [0.482, 2.2, 17.811], [0.446, 0.621, 21.887], [0.592, 3.973, 19.548], [5.703, 4.12, 21.895], [6.037, 7.634, 19.771], [3.113, 2.37, 22.991], [1.815, 4.126, 23.37], [3.41, 2.436, 17.749], [7.116, 5.865, 21.412], [8.439, 0.538, 19.016], [7.223, 9.26, 19.3], [4.586, 2.371, 21.601], [4.585, 9.373, 21.609], [9.838, 5.874, 21.604], [1.814, 0.621, 23.36], [9.511, 4.126, 23.42], [1.989, 9.4, 19.331], [3.162, 7.723, 19.227], [8.366, 5.871, 22.997], [5.701, 0.623, 21.899], [9.509, 0.617, 23.415], [8.365, 2.372, 23.002], [5.979, 2.428, 17.773], [1.861, 2.375, 21.408], [1.978, 2.257, 19.234], [4.651, 4.149, 18.059], [7.116, 2.371, 21.416], [3.266, 0.499, 19.358], [9.837, 2.375, 21.612], [0.521, 9.386, 17.828], [9.562, 0.646, 17.294], [9.831, 9.371, 21.599], [7.07, 7.62, 23.366], [1.556, 5.774, 16.023], [1.861, 9.368, 21.407], [1.865, 5.87, 21.407], [7.349, 2.346, 19.288], [7.262, 5.864, 19.292], [4.255, 0.625, 23.42], [6.984, 9.191, 15.964], [3.113, 5.87, 22.995], [0.738, 5.981, 18.044], [4.722, 0.838, 18.016], [2.247, 6.01, 19.335], [0.891, 7.72, 16.012], [5.962, 4.039, 19.77], [8.654, 2.691, 17.504], [0.452, 4.125, 21.893], [8.818, 5.723, 17.806], [1.818, 7.623, 23.364], [8.526, 4.066, 19.516], [7.064, 7.031, 15.765], [8.364, 9.37, 22.996], [7.067, 0.625, 23.375], [9.903, 7.543, 18.177], [5.928, 5.696, 17.87], [4.258, 4.117, 23.414], [0.45, 7.624, 21.889], [5.699, 7.622, 21.895], [0.672, 7.708, 19.807], [5.983, 0.679, 19.751], [3.234, 4.24, 19.529], [0.803, 0.615, 19.828], [8.514, 7.614, 19.58], [0.284, -0.026, 15.721], [4.696, 7.529, 17.644], [5.62, 6.032, 13.544], [0.741, 6.008, 12.391], [8.02, 0.479, 15.962], [9.44, -0.091, 14.019], [6.559, 5.586, 14.886], [4.598, 0.614, 15.913], [3.787, 4.32, 13.779], [9.896, 3.998, 18.04], [8.439, 8.847, 17.37], [7.476, 9.116, 13.983], [6.492, 2.122, 15.488], [2.001, 5.506, 14.215], [5.925, 9.593, 17.722], [8.116, 4.801, 14.189], [5.554, 4.313, 15.628], [3.335, 9.198, 12.579]]}, "run_times": ["melt and quench of 2 cells with the learned potential PET-MAD, 64 runs (161 atoms): 1,928 to 7,036 s each on 4 vCPUs (AMD EPYC, Intel Xeon).", "r²SCAN relaxation, 127 runs (161 atoms): 103 to 718 s each on 16 vCPUs (AMD EPYC, Intel Xeon).", "HSE06 single point, 4 runs (161 atoms): 745 to 790 s each on 16 vCPUs (AMD EPYC, Intel Xeon)."]}